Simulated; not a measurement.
{"formula": "Bi2MnInO6", "space_group": "P1", "property": "electric field gradients and quadrupole couplings", "method": {"name": "r²SCAN+U (U = 1.7 eV on Mn)", "program": "dft", "known_error": "In our tests on 74 crystals, none a known magnet or with a U, 83 quadrupole couplings lay typically 10% from the measured ones, but small ones can be far off, and in four salts with nearly degenerate d orbitals Fe's Mössbauer splittings were mostly 1.6 to 3 times too large."}, "notes": ["The gradients are for atoms at rest. Vzz is the tensor's principal value of largest size. A coupling is the size of eQVzz/h, for the isotope's tabulated quadrupole moment Q (Stone, IAEA, INDC(NDS)-0833, 2021, and for Bi arXiv:2503.19488). A site's number counts its element's sites in the structure's order. The gradients are calculated with harder PAW data than usual, which can change the gradients at elements other than Bi by about a tenth.", "Spin–orbit coupling is left out, which can move the gradients at and beside Bi and In. In our tests it moved some heavy elements' by next to nothing, and Bi's in Bi₂Se₃ by over half.", "The gradients are those of the magnetic state, whose order, uneven filling of the orbitals or slight distortion can give a site a gradient or an asymmetry that the structure's symmetry forbids. Where it makes a site's atoms differ, the largest is given. An NQR line leaves out the hyperfine field of that order, which would split it.", "The remaining notes are on the crystal's structure and ground state.", "In our tests on oxides, the gap in r²SCAN with a U missed measured ones by 0.5 eV on average, and was about as often too wide as too narrow.", "r²SCAN+U can choose the wrong magnetic order, or give one to a crystal that really has none."], "caution": "The crystal's structure or ground state is in some doubt; see the notes after the results.", "structure": {"cell": {"a": 5.511, "b": 5.68, "c": 5.847, "alpha": 118.57, "beta": 117.42, "gamma": 90.43}, "sites": [["Bi", "1a", 0, 0, 0], ["Bi", "1a", 0.4708, 0.4914, 0.9851], ["Mn", "1a", 0.708, 0.1394, 0.4136], ["In", "1a", 0.2056, 0.6583, 0.4309], ["O", "1a", 0.0424, 0.361, 0.9228], ["O", "1a", 0.3578, 0.8287, 0.894], ["O", "1a", 0.406, 0.3108, 0.4162], ["O", "1a", 0.5376, 0.8396, 0.4228], ["O", "1a", 0.8498, 0.3439, 0.2939], ["O", "1a", 0.9286, 0.8873, 0.3075]], "relaxed_in": "r²SCAN+U (U = 1.7 eV on Mn)", "starting_structure": "a calculated one from the Alexandria database"}, "values": {"sites": {"Bi1": {"Vzz_1e21_V_per_m2": -34.1, "asymmetry": 0.38, "Vzz_axis": "at 19° to its shortest bond (to O)", "isotope": "209Bi", "quadrupole_coupling_size_MHz": 348, "highest_NQR_line_MHz": 57.3}, "Bi2": {"Vzz_1e21_V_per_m2": -36.6, "asymmetry": 0.14, "Vzz_axis": "at 29° to its shortest bond (to O)", "isotope": "209Bi", "quadrupole_coupling_size_MHz": 374, "highest_NQR_line_MHz": 62.2}, "Mn": {"Vzz_1e21_V_per_m2": -1.83, "asymmetry": 0.29, "isotope": "55Mn", "quadrupole_coupling_size_MHz": 14.6, "highest_NQR_line_MHz": 4.3}, "In": {"Vzz_1e21_V_per_m2": -5.72, "asymmetry": 0.62, "isotope": "115In", "quadrupole_coupling_size_MHz": 107, "highest_NQR_line_MHz": 17.2}, "O1": {"Vzz_1e21_V_per_m2": 2.68, "asymmetry": 0.66, "isotope": "17O", "quadrupole_coupling_size_MHz": 1.66, "highest_NQR_line_MHz": 0.464}, "O2": {"Vzz_1e21_V_per_m2": -4.71, "asymmetry": 0.52, "isotope": "17O", "quadrupole_coupling_size_MHz": 2.91, "highest_NQR_line_MHz": 0.835}, "O3": {"Vzz_1e21_V_per_m2": -6.61, "asymmetry": 0.41, "isotope": "17O", "quadrupole_coupling_size_MHz": 4.09, "highest_NQR_line_MHz": 1.19}, "O4": {"Vzz_1e21_V_per_m2": -6.9, "asymmetry": 0.11, "isotope": "17O", "quadrupole_coupling_size_MHz": 4.27, "highest_NQR_line_MHz": 1.28}, "O5": {"Vzz_1e21_V_per_m2": 4.22, "asymmetry": 0.74, "isotope": "17O", "quadrupole_coupling_size_MHz": 2.61, "highest_NQR_line_MHz": 0.721}, "O6": {"Vzz_1e21_V_per_m2": 4.64, "asymmetry": 0.19, "isotope": "17O", "quadrupole_coupling_size_MHz": 2.87, "highest_NQR_line_MHz": 0.856}}}, "ground_state": {"method": "r²SCAN+U", "program": "dft", "energy_above_hull_meV_per_atom": 49, "magnetic_order": "ferromagnetic"}, "notes_on_the_results": {"notes": ["By Löwdin's projections, Bi1's p orbital along the axis of Vzz holds 0.61 electrons, and the two across it 0.53 each on average; Bi2's p orbital along the axis of Vzz holds 0.62 electrons, and the two across it 0.52 each on average. These counts move charge from anions to cations, so they compare only between sites with like neighbours, and to about 0.03 electron. In our tests an imbalance of under 0.2 electron followed the gradient poorly.", "The remaining notes are on the crystal's structure and ground state.", "The gap depends on the magnetic order: on the k-points of the final runs in r²SCAN+U, an order with opposed spins at +2.1 meV per Mn has a gap about 0.3 eV wider than the given order's.", "The electrons with a U may settle in several states, and this is the lowest that a search found in this cell."]}, "run_times": {"this_property": ["r²SCAN+U single point with electric field gradients (10 atoms, 336 k-points, spin-polarised, 800 eV cutoff): 96 s on 16 vCPUs (AMD EPYC).", "r²SCAN+U single point (10 atoms, 336 k-points, spin-polarised): 58 s on 16 vCPUs (AMD EPYC).", "Together these used 41 vCPU-minutes."]}}